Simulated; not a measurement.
{"formula": "Li7Sn2", "space_group": "Cmmm", "property": "surface energy and work function", "of": {"face": "(1 1 0)", "termination": "half a plane of Li, with 2 Li at 1.23 Å beneath it as cut"}, "method": {"name": "r²SCAN on a slab", "program": "dft", "known_error": "In our r²SCAN tests, work functions were 0.2 eV too low on average and up to 0.7 (37 faces of 16 crystals), and five elements' mean surface energies within 21% of measurement; compounds' are untested."}, "notes": ["The surface stress is rough: in our test on one face of a metal, it went from 0.8 to 1.9 N/m with the mesh and the thickness.", "The cut leaves half of one plane on each side, and a face that ends in a whole plane can have very different values.", "The cut breaks 42.6 Li–Li (2.70 to 3.36 Å) and 17.5 Li–Sn (2.83 to 3.31 Å) bonds per nm², for the two new faces together.", "The slab is bare and stoichiometric. A learned potential (PET-OMat) chose its cut and starting positions, from which r²SCAN relaxed it. A reconstruction may have been missed, and no other thickness was tried.", "The values leave out spin–orbit coupling."], "caution": "Some of these results are doubtful; see the notes after them.", "structure": {"cell": {"a": 9.786, "b": 13.825, "c": 4.713}, "sites": [["Li", "2a", 0, 0, 0], ["Li", "2c", 0.5, 0, 0.5], ["Li", "4g", 0.3443, 0, 0], ["Li", "4j", 0, 0.1737, 0.5], ["Li", "8p", 0.186, 0.1582, 0], ["Li", "8q", 0.1576, 0.3399, 0.5], ["Sn", "4h", 0.1617, 0, 0.5], ["Sn", "4i", 0, 0.3186, 0]], "relaxed_in": "r²SCAN", "starting_structure": "a measured one from the Crystallography Open Database", "slab": {"atoms": 72, "thickness_A": 16.0, "surface_cell": {"a": 8.47, "b": 9.43, "gamma": 90.0}}}, "values": {"surface_energy_J_per_m2": 0.55, "work_function_eV": 2.78, "tensile_surface_stress_averaged_over_directions_N_per_m": 0.8, "outer_atoms_move_out_from_slab_middle_A": {"Li": {"least": -0.32, "greatest": 0.02}}}, "ground_state": {"method": "r²SCAN", "program": "dft", "energy_above_hull_meV_per_atom": 3, "magnetic_order": "none"}, "notes_on_the_results": {"notes": ["Relaxing moves Li atoms by up to 1.2 Å, so the values are of a face that has rearranged, and may no longer end as it was cut.", "Another cut of this face gives 0.54 J/m², as the mean of its two sides.", "Another cut of this face, which the learned potential puts about as low or lower, wasn't calculated to the end or failed a check."]}, "run_times": {"this_property": ["The learned potential PET-OMat, first guess at the structure, which DFT may not use (18 atoms): 9 s on 4 vCPUs (AMD EPYC).", "The learned potential PET-OMat, screening and relaxations of candidate slabs, 4 runs: from 1.7 min (at most 112 atoms, 1 face) to 8.0 min (at most 112 atoms, 13 faces) on 16 vCPUs (AMD EPYC), summing to 19 min.", "r²SCAN relaxation in a fixed cell, 5 runs (cell with vacuum): from 29 s (36 atoms, 32 k-points, 5 steps) to 97 s (72 atoms, 20 k-points, 9 steps) on 16 vCPUs (AMD EPYC), summing to 4.7 min.", "r²SCAN single point, 9 runs: from 21 s (18 atoms, 756 k-points) to 64 s (72 atoms, 42 k-points, cell with vacuum) on 16 vCPUs (AMD EPYC), summing to 5.7 min.", "Together these used 7.8 vCPU-hours.", "These runs were for 5 cuts of its faces together."]}}